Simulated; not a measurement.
{"step": "Al(CH3)F* → AlF* + CH3*", "face": "D0₂₃-ZrAl₃(110)", "about": "Part of a network of reactions for the thermal atomic layer deposition of ZrAl3 on itself. The slab was cut from the crystal at rev-vdW-DF2's lattice (a = 4.007, c = 17.296 Å), and is 8.6 Å thick, with its lowest 57% of atoms held and Al outermost. In rev-vdW-DF2 it had the lowest surface energy of 26 endings of 5 low-index faces that aren't polar, each in its smallest cell, at chemical potentials midway between those of the film's equilibria with its two neighbouring solids. In rev-vdW-DF2's tests of this slab with Cl, CO and an adatom, a finer k-mesh than the energies' moved an energy of adsorption by up to 0.03 eV (1.9%), a wider cell (where the site was the same) by 0.01 eV (0.7%), and more held layers by 0.05 eV (3.6%), where the percentages are of those energies' mean size. The film is taken to be this form of the crystal, though it may grow in another, or be amorphous.", "method": "Plane-wave PAW DFT in our DFT code. rev-vdW-DF2 made the structures and vibrations, from starts that learned potentials proposed, and r²SCAN+rVV10, optB88-vdW and RPBE are single points on those structures. optB88-vdW is close kin to rev-vdW-DF2, so their agreement shows little, and RPBE has no dispersion, so it binds large fragments too weakly. A star marks what is adsorbed. Each fragment is alone in its cell on a clean face, where a film that grows is crowded and rough. Energies are electronic, with no zero-point energy unless they say so. The slab is Al66Zr18, with its lowest 48 atoms held, in a cell of 1.47 nm² by 25 Å, with a dipole correction. Its k-mesh is 2×2 shifted for structures and 3×3 shifted for energies, which are extrapolated from a Gaussian smearing of 0.2 eV. Each energy had a search for lower electronic states. rev-vdW-DF2's also tested for a magnet, and the other methods have spin only where it found one. Wavenumbers are with the slab held still, so by the reduced mass the stretch of a bond to one of its atoms is too low, by up to about half where that atom is much the lighter. Reactants and products are each at their lowest found, and apart, from runs that aren't among those timed here. Atoms count as bonded within 1.22 times the sum of their covalent radii plus 0.1 Å, and hollows of different stacking aren't told apart.", "search": "The learned potential PET-MAD began 18 scans and 40 guesses with the bonds half made, and refined the lowest, which it also tried at 24 other places. Another learned potential climbed from 32 copies of the lowest tops. DFT tried 2 of the lowest paths, and a lower one may exist. Moves between sites and conformers are taken to be faster than the step. One calculator jumped between all these structures, which is the likely cause of any warning on its trajectory's energy.", "known_errors": ["Against 15 barriers of small molecules on Ru, Rh, Ir and NiAl, derived from measurements (three are those of functionals that match molecular beams, one of them RPBE), the mean absolute error was 0.41 eV (46% of the mean size) in rev-vdW-DF2, 0.50 (55%) in r²SCAN+rVV10, 0.35 (39%) in optB88-vdW and 0.16 (18%) in RPBE. On average rev-vdW-DF2 put the 7 from the gas 0.56 eV (77%) too low, the 5 splittings on the surface 0.29 eV (31%) too low and the 3 recombinations 0.28 eV (22%) too high. In rev-vdW-DF2, 29 differences between them of over 0.2 eV (0.87 on average) were 58% off, and 86% had the right sign. So rev-vdW-DF2 missed our pass mark (0.2 eV and 25%, with differences under 50% off and 85% right in sign). RPBE met it. Trends between faces are barely tested. No measured case had a halogen, a precursor or a large ligand, or was on Mo or a silicide.", "In all 26 whole reactions that were checked against tabulated enthalpies (of metal halides, carbonyls and RuO₄), all four methods put the way from the gaseous precursor to the film too far uphill, by a mean 1.6 to 1.9 eV a molecule (47% to 57% of the mean size). Their spread doesn't show this error, and how it's shared among the steps is unknown.", "A random 162 steps were searched again on PET-MAD alone, about three times as hard and from another seed. In rev-vdW-DF2 its top was over 0.1 eV lower (about 14% of a typical barrier) in 24, and that much higher in 11. Only 10 of the lower ones were converged saddles that lead to the products, and those were at most 0.5 eV lower.", "As a test of the program alone, VASP made r²SCAN+rVV10 single points on the same structures for 1099 steps of smaller fragments without spin. Its barriers differed from our DFT code's by a mean 0.004 eV (0.6% of their mean size), and by at most 0.03."], "outcome": "The top is a saddle that was converged on DFT's forces, with a negative curvature along its mode. DFT relaxations from its two sides gave the structures before and after it. Those could stop at 0.05 eV/Å, so either may be a shelf and no true minimum.", "top_above_the_reactants_eV": {"rev-vdW-DF2": 0.52, "r²SCAN+rVV10": 0.54, "optB88-vdW": 0.54, "RPBE": 0.52, "range": "0.02 eV, 4% of their mean size (0.02 eV without RPBE)"}, "reaction_energy_eV": {"rev-vdW-DF2": 0.6, "r²SCAN+rVV10": 0.61, "optB88-vdW": 0.62, "RPBE": 0.49, "range": "0.13 eV, 22% of their mean size (0.02 eV without RPBE)", "signs": "agree"}, "rates": {"about": "By transition-state theory, at kT/h over the highest in free energy of the top and the two sides, with no tunnelling, diffusion or count of equivalent paths. Where two fragments meet, a constant is per site, and is to be multiplied by both coverages. The adsorbate's atoms vibrate harmonically on a rigid slab, with imaginary modes and those under 50 cm⁻¹ raised to that, which understates the entropy of what is loosely bound.", "°C": [200, 300, 400], "forward": {"rev-vdW-DF2_zero_point_change_to_the_top_eV": -0.01, "rev-vdW-DF2_prefactor_over_the_top_at_300_°C_per_s": "3.0e+12", "log10_rate_constant_per_s": {"rev-vdW-DF2": [7.1, 8.0, 8.7], "r²SCAN+rVV10": [6.9, 7.9, 8.6], "optB88-vdW": [6.8, 7.8, 8.5], "RPBE": [7.1, 8.0, 8.7], "range": [0.3, 0.2, 0.2], "range_without_RPBE": [0.3, 0.2, 0.2]}}, "backward": {"rev-vdW-DF2_zero_point_change_to_the_top_eV": 0.0, "rev-vdW-DF2_prefactor_over_the_top_at_300_°C_per_s": "7.6e+11", "log10_rate_constant_per_s": {"rev-vdW-DF2": [12.8, 12.6, 12.5], "r²SCAN+rVV10": [12.6, 12.5, 12.4], "optB88-vdW": [12.6, 12.5, 12.4], "RPBE": [11.6, 11.7, 11.7], "range": [1.2, 0.9, 0.8], "range_without_RPBE": [0.2, 0.1, 0.1]}}}, "in_rev-vdW-DF2": {"apart": {"Al(CH3)F*": "Al to 4 Al and 1 Zr; F to 1 Al", "AlF*": "Al to 5 Al", "CH3*": "C to 1 Al"}, "along_the_path": {"before": {"eV_against_the_top_on_the_structures_mesh": -0.01, "parting_Al1–C2_Å": 2.25, "bonded": "Al to 3 Al and 1 Zr; C to 1 Al"}, "top": {"eV_against_the_top_on_the_structures_mesh": 0.0, "parting_Al1–C2_Å": 2.55, "bonded": "Al to 3 Al and 1 Zr; C to 1 Al"}, "after": {"eV_against_the_top_on_the_structures_mesh": -0.03, "parting_Al1–C2_Å": 3.18, "bonded": "Al to 4 Al and 1 Zr; C to 1 Al"}}, "at_the_top": {"bonds_to_the_slab_Å": {"Al1–Zr(s)": [2.68], "Al1–Al(s)": [2.7, 2.97, 3.01], "C2–Al(s)": [2.07]}, "own_bonds_Å": {"Al1–C2": 2.55, "C2–H3": 1.1, "C2–H4": 1.1, "C2–H5": 1.11, "Al1–F6": 1.67}, "bader_charge_e": -0.82, "bader_charges_e": {"Al1": 0.83, "C2": -0.81, "H3": 0.01, "H4": 0.01, "H5": 0.02, "F6": -0.88}, "work_function_eV": {"clean": 4.21, "with_it": 4.41}, "d_band_centre_of_the_bonded_atoms_when_clean_eV": 1.24, "largest_move_of_a_slab_atom_Å": 0.23, "wavenumbers_cm-1": "63i 51 94 101 144 174 198 222 415 549 643 787 1189 1384 1399 2898 2957 2982", "structure_Å": "Al1 0.00 0.00 1.21; C2 0.37 -2.30 2.24; H3 -0.66 -2.18 2.61; H4 1.04 -1.69 2.87; H5 0.65 -3.35 2.47; F6 -0.22 0.60 2.75; Zr(s) 0.14 0.13 -1.47; Al(s) 2.69 -0.33 0.00; Al(s) 0.71 -2.40 0.20; Al(s) -2.50 0.68 -0.31"}}, "notes": ["In rev-vdW-DF2, r²SCAN+rVV10, optB88-vdW the top lies below the reactants or the products, so the barrier is only the rise to the higher of those."], "run_times": ["a search for a fragment's poses with the learned potential PET-MAD (90 atoms): 546 s on 16 vCPUs (AMD EPYC).", "a search for a step's saddles with the learned potential PET-MAD (90 atoms): 1,287 s on 16 vCPUs (Intel Xeon).", "rev-vdW-DF2 search for a saddle and its ends in our DFT code, with the learned potential PET-MAD choosing the steps (90 atoms): 537 s on 16 vCPUs (Intel Xeon).", "rev-vdW-DF2 relaxation of a slab in our DFT code (84 atoms): 34 s on 16 vCPUs (Intel Xeon).", "rev-vdW-DF2 single point on a slab in our DFT code, with a search for lower electronic states, 3 runs (84 to 90 atoms): 63 to 318 s each on 16 vCPUs (AMD EPYC, Intel Xeon).", "r²SCAN+rVV10 single point on a slab in our DFT code, with a search for lower electronic states, 2 runs (84 to 90 atoms): 99 to 267 s each on 16 vCPUs (AMD EPYC, Intel Xeon).", "optB88-vdW single point on a slab in our DFT code, with a search for lower electronic states, 2 runs (84 to 90 atoms): 46 to 56 s each on 16 vCPUs (AMD EPYC).", "RPBE single point on a slab in our DFT code, with a search for lower electronic states, 2 runs (84 to 90 atoms): 31 to 36 s each on 16 vCPUs (AMD EPYC).", "searches for saddles and their ends with a learned potential, and not DFT (90 atoms): 53 s on one shared H100.", "rev-vdW-DF2 force constants of an adsorbate by finite differences in our DFT code (90 atoms): 439 s on 16 vCPUs (AMD EPYC)."]}